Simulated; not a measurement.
{"formula": "La2CuSn", "space_group": "P2_1/m", "property": "a calculation that gave no result", "of": {"calculation": "magnetocrystalline anisotropy", "settings": {"functional": "r2SCAN", "self-consistent": false}}, "method": {"name": "magnetocrystalline anisotropy, for the crystal as relaxed in r²SCAN", "program": "dft"}, "notes": ["The remaining notes are on the crystal's structure and ground state.", "r²SCAN can give a metal moments that are too large, or that the real one lacks, and can choose the wrong order."], "caution": "The crystal's structure or ground state is in some doubt; see the notes after the results.", "structure": {"cell": {"a": 6.502, "b": 4.452, "c": 8.574, "beta": 109.82}, "sites": [["La", "2e", 0.2077, 0.25, 0.4028], ["La", "2e", 0.2128, 0.25, 0.9483], ["Cu", "2e", 0.6165, 0.25, 0.7788], ["Sn", "2e", 0.6554, 0.25, 0.2926]], "relaxed_in": "r²SCAN", "starting_structure": "a calculated one from the Alexandria database"}, "ground_state": {"method": "r²SCAN", "program": "dft", "energy_above_hull_meV_per_atom": 86, "magnetic_order": "ferromagnetic", "kind_of_order_is_decided_in_this_method": false}, "notes_on_the_results": {"notes": ["The anisotropy is not settled, since the spins' response to spin–orbit coupling could not be solved.", "The remaining notes are on the crystal's structure and ground state.", "The magnetic order is undecided, since the lowest states are too close to rank with confidence."]}, "run_times": {"this_calculation": ["r²SCAN single point with force-theorem magnetic anisotropy, stopped by an error (8 atoms, 180 k-points, spin-polarised): 94 s on 16 vCPUs (Intel Xeon)."]}}